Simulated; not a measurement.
{"formula": "C10H13NO5Rh", "space_group": "P-1", "property": "spin–orbit splittings at the band edges", "method": {"name": "r²SCAN with spin–orbit coupling", "program": "dft", "known_error": "In our tests on 11 semiconductors with no atom heavier than tellurium, r²SCAN's split-off energies were typically 5% under the measured ones (in Carrier and Wei, arXiv:cond-mat/0403409), while its gaps are usually too narrow, and its spin splittings have had only one test against measurement (Sakano et al., arXiv:1205.3005)."}, "notes": ["The bands, and so the gap, were made self-consistent with spin–orbit coupling, with no atom moved.", "The crystal has an inversion, which with time reversal keeps every level twofold, so no band's spins are split.", "Coordinates of k are in the reciprocal axes of the conventional cell.", "The remaining notes are on the crystal's structure and ground state.", "In a crystal of molecules, the gap in r²SCAN+rVV10 was typically 35 to 45% narrower than by G₀W₀ in our tests."], "structure": {"cell": {"a": 6.991, "b": 8.041, "c": 10.454, "alpha": 91.21, "beta": 96.49, "gamma": 115.01}, "sites": [["N", "2i", 0.1316, 0.3906, 0.23], ["H", "2i", 0.0413, 1.0118, 0.3741], ["H", "2i", 0.018, 0.8706, 0.0493], ["H", "2i", 0.0322, 0.4844, 0.6882], ["H", "2i", 0.0916, 0.8359, 0.3043], ["H", "2i", 0.0977, 0.0957, 0.7796], ["H", "2i", 0.2459, 0.9405, 0.54], ["H", "2i", 0.2722, 0.2535, 0.1344], ["H", "2i", 0.3307, 0.5864, 0.8716], ["H", "2i", 0.3043, 0.7537, 0.1763], ["H", "2i", 0.2793, 0.8903, 0.7031], ["H", "2i", 0.427, 0.9605, 0.102], ["H", "2i", 0.4258, 0.2849, 0.8485], ["H", "2i", 0.5016, 0.0445, 0.6363], ["Rh", "2i", 0.3736, 0.4648, 0.4039], ["C", "2i", 0.0266, 0.7828, 0.9723], ["C", "2i", 0.0342, 0.5665, 0.7726], ["C", "2i", 0.0327, 0.1181, 0.6855], ["C", "2i", 0.1355, 0.2851, 0.1301], ["C", "2i", 0.2004, 0.625, 0.8737], ["C", "2i", 0.1988, 0.7376, 0.9761], ["C", "2i", 0.2033, 0.2597, 0.6206], ["C", "2i", 0.3533, 0.9201, 0.6148], ["C", "2i", 0.3726, 0.8104, 0.0888], ["C", "2i", 0.4008, 0.7635, 0.5738], ["O", "2i", 0.1538, 0.2823, 0.5045], ["O", "2i", 0.3021, 0.6709, 0.468], ["O", "2i", 0.3868, 0.3487, 0.6861], ["O", "2i", 0.4602, 0.2634, 0.3517], ["O", "2i", 0.4558, 0.233, 0.9276]], "relaxed_in": "r²SCAN+rVV10", "starting_structure": "a measured one from the Crystallography Open Database"}, "values": {"r²SCAN_gap_without_the_coupling_eV": 2.37, "r²SCAN_gap_with_the_coupling_eV": 2.3, "valence_top_at": "zone-boundary point k = (−0.5, 0.5, 0.5)", "conduction_bottom_at": "zone-boundary point k = (0.5, 0, 0)", "valence_spin_splitting_meV": 0, "valence_spin_splitting_coefficient_α_eV_Å": 0, "conduction_spin_splitting_meV": 0, "conduction_spin_splitting_coefficient_α_eV_Å": 0}, "ground_state": {"method": "r²SCAN+rVV10", "program": "dft", "energy_above_hull_meV_per_atom": 171, "magnetic_order": "none"}, "notes_on_the_results": {"notes": ["Without the coupling, the valence edge at the zone-boundary point k = (0, 0.5, 0) has three levels within 167 meV. With it, the second pair of levels there lies 152 meV lower than the first, and the third 235 meV lower. The closest fit to one threefold level has a split-off energy of 160 meV, with the reverse of the coupling's sign in p orbitals. That doesn't count as a value, since the fit misses one of the levels by 18 meV.", "Without the coupling, the conduction edge isn't a threefold level that lies clear of the other bands, so it gets no split-off energy.", "The remaining notes are on the crystal's structure and ground state.", "Its volume ends 8% smaller than in the measured structure from which it began. The calculation leaves out thermal and zero-point expansion."]}, "run_times": {"this_property": ["r²SCAN single point, 2 runs (60 atoms): 13 s (18 k-points) and 26 s (80 k-points) on 16 vCPUs (Intel Xeon).", "r²SCAN single point with band energies, 2 runs (60 atoms, 18 k-points): 34 s (bands at 40 k-points) and 57 s (bands at 93 k-points) on 16 vCPUs (Intel Xeon).", "r²SCAN+SOC single point with band energies (60 atoms, 18 k-points, with a search for the band edges over many further k-points): 56 s on 16 vCPUs (Intel Xeon).", "Together these used 50 vCPU-minutes."]}}